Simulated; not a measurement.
{"fragment": "MoOCl3", "formula": "MoOCl3", "face": "Mo₅Si₃(110)", "about": "Part of a network of reactions for the thermal atomic layer deposition of Mo5Si3 on itself. The slab was cut from the crystal at rev-vdW-DF2's lattice (a = 9.661, c = 4.905 Å), and is 6.8 Å thick, with its lowest 39% of atoms held and Si outermost. In rev-vdW-DF2 it had the lowest surface energy of 18 endings of 3 low-index faces that aren't polar, each in its smallest cell, at chemical potentials midway between those of the film's equilibria with its two neighbouring solids. In rev-vdW-DF2's tests of this slab with Cl, CO and an adatom, a finer k-mesh than the energies' moved an energy of adsorption by up to 0.01 eV (0.7%), a wider cell (where the site was the same) by 0.010 eV (0.5%), and more held layers by 0.11 eV (5.8%), where the percentages are of those energies' mean size.", "method": "Plane-wave PAW DFT. rev-vdW-DF2 made the structures and vibrations, from starts that learned potentials proposed, and r²SCAN+rVV10, optB88-vdW and RPBE are single points on those structures. optB88-vdW is close kin to rev-vdW-DF2, so their agreement shows little, and RPBE has no dispersion, so it binds large fragments too weakly. A star marks what is adsorbed. Each fragment is alone in its cell on a clean face, where a film that grows is crowded and rough. Energies are electronic, with no zero-point energy unless they say so. The slab is Mo30Si24, with its lowest 21 atoms held, in a cell of 1.01 nm² by 22.5 Å, with a dipole correction. Its k-mesh is 2×2 shifted for structures and 3×3 for energies, which are extrapolated from a Gaussian smearing of 0.2 eV. Each energy had a search for lower electronic states. rev-vdW-DF2's also tested for a magnet, and the other methods have spin only where it found one. Free molecules and solids were relaxed in rev-vdW-DF2 too, in cells and meshes of their own, and each method has one cutoff for them and the slab. Atoms count as bonded within 1.22 times the sum of their covalent radii plus 0.1 Å, and hollows of different stacking aren't told apart. Wavenumbers are with the slab held still, so by the reduced mass the stretch of a bond to one of its atoms is too low, by up to about half where that atom is much the lighter.", "search": "The learned potential PET-MAD relaxed 112 starts, which were made by bringing the free molecule down onto the face, and as that could put its centre on the slab, 72 more that were docked. It then tried 96 changes to the lowest. Another learned potential relaxed 144 more starts. DFT relaxed 5 of the proposed structures.", "known_errors": ["Against 9 binding energies of H, O and small molecules on Ru, Rh and Ir, derived from measurements, the mean absolute error was 0.33 eV (29% of the mean size) in rev-vdW-DF2, 0.49 (43%) in r²SCAN+rVV10, 0.33 (29%) in optB88-vdW and 0.29 (25%) in RPBE. In rev-vdW-DF2, all of them were too strong. RPBE's error is mostly that of NH₃ and two alkanes, which it binds too weakly or not at all. In rev-vdW-DF2, 7 differences between them of over 0.2 eV (0.61 on average) were 25% off, and 100% had the right sign. So rev-vdW-DF2 missed our pass mark (0.2 eV and 25%, with differences under 50% off and 85% right in sign). Trends between faces are barely tested. No measured case had a halogen, a precursor or a large ligand, or was on Mo or a compound.", "In all 26 whole reactions that were checked against tabulated enthalpies (of metal halides, carbonyls and RuO₄), all four methods put the way from the gaseous precursor to the film too far uphill, by a mean 1.6 to 1.9 eV a molecule (47% to 57% of the mean size). Their spread doesn't show this error, and how it's shared among the steps is unknown.", "A random 75 early fragments were searched again, about three times as hard and from another seed. In rev-vdW-DF2 that found a state over 0.1 eV lower (3% of a mean formation energy) in 6 of them, by at most 0.8 eV. The larger ones among them had had about 50 to 65 starts on PET-MAD, where later ones have 112."], "first_starts_that_became_something_else_on_PET-MAD": {"MoOCl2* + Cl*": 7, "MoOCl* + 2 Cl*": 3}, "adsorption_energy_eV": {"reaction": "MoOCl3(g) → MoOCl3*", "unpaired_electrons_in_the_gas": 1, "rev-vdW-DF2": -3.43, "r²SCAN+rVV10": -3.58, "optB88-vdW": -3.34, "RPBE": -1.63, "range": "1.95 eV, 65% of their mean size (0.24 eV without RPBE)", "signs": "agree"}, "formation_energy_eV": {"reaction": "Mo(solid) + 3 HCl(g) + H2O(g) → MoOCl3* + 2.5 H2(g)", "rev-vdW-DF2": -3.85, "r²SCAN+rVV10": -4.05, "optB88-vdW": -4.09, "RPBE": -2.27, "range": "1.82 eV, 51% of their mean size (0.24 eV without RPBE)", "signs": "agree"}, "desorption": {"about": "Whole, by detailed balance with an ideal gas, assuming that every collision sticks with no barrier, on 15 sites a nm². It may react sooner. The adsorbate's atoms vibrate harmonically on a rigid slab, with imaginary modes and those under 50 cm⁻¹ raised to that, which understates the entropy of what is loosely bound.", "°C": [200, 300, 400], "rev-vdW-DF2_zero_point_change_on_adsorbing_eV": 0.04, "free_energy_of_adsorption_at_10_Pa_eV": {"rev-vdW-DF2": [-1.85, -1.53, -1.22], "r²SCAN+rVV10": [-2.01, -1.69, -1.38], "optB88-vdW": [-1.76, -1.44, -1.13], "RPBE": [-0.05, 0.26, 0.58]}, "log10_rate_constant_per_s": {"rev-vdW-DF2": [-16.0, -9.8, -5.5], "r²SCAN+rVV10": [-17.6, -11.2, -6.6], "optB88-vdW": [-15.0, -9.0, -4.8], "RPBE": [3.2, 6.0, 8.0], "range": [20.8, 17.2, 14.6], "range_without_RPBE": [2.6, 2.2, 1.8]}}, "in_rev-vdW-DF2": {"bonded": "Mo to 3 Mo and 3 Si; Cl to 2 Mo (×2); O to 1 Si", "bonds_to_the_slab_Å": {"Mo1–Si(s)": [2.44, 2.53, 2.63], "Mo1–Mo(s)": [2.99, 3.13, 3.3], "Cl2–Mo(s)": [2.5, 2.51], "Cl4–Mo(s)": [2.46, 2.5], "O5–Si(s)": [1.65]}, "own_bonds_Å": {"Mo1–Cl3": 2.33, "Mo1–Cl4": 2.64, "Mo1–O5": 2.0}, "bader_charge_e": -1.81, "bader_charges_e": {"Mo1": 1.04, "Cl2": -0.53, "Cl3": -0.48, "Cl4": -0.53, "O5": -1.3}, "work_function_eV": {"clean": 4.92, "with_it": 5.68}, "d_band_centre_of_the_bonded_atoms_when_clean_eV": -0.34, "largest_move_of_a_slab_atom_Å": 0.17, "wavenumbers_cm-1": "38 85 95 125 141 160 169 186 204 240 256 283 348 447 685", "poses_and_their_eV_above_it_on_the_structures_mesh": [["Mo to 3 Mo and 3 Si; Cl to 2 Mo (×2); O to 1 Si", 0.0], ["Mo to 1 Mo and 2 Si; O to 2 Mo", 0.71], ["Mo to 2 Mo and 2 Si; Cl to 2 Mo (×2); O to 1 Si", 0.85], ["Mo to 2 Mo and 1 Si; Cl to 2 Mo (×2)", 1.11]], "structure_Å": "Mo1 0.00 0.00 1.00; Cl2 0.82 -2.92 1.20; Cl3 -0.40 0.33 3.27; Cl4 -2.62 0.27 1.16; O5 1.92 0.05 1.56; Mo(s) 0.73 0.54 -2.00; Si(s) -0.89 -1.26 -1.01; Mo(s) -1.85 1.41 -0.88; Mo(s) 1.77 -2.01 -0.93; Si(s) 2.40 0.55 0.06; Si(s) 0.55 2.19 0.09; Mo(s) -0.05 -3.93 -0.92; Mo(s) -3.66 -0.58 -0.96"}, "notes_on_the_results": {"doubts": ["It is 0.71 eV higher in rev-vdW-DF2 in the lowest pose found with no bond past the usual limit."]}, "run_times": ["a search for a fragment's poses with the learned potential PET-MAD (59 atoms): 1,512 s on 16 vCPUs (Intel Xeon).", "relaxations with a learned potential, and not DFT (59 atoms): 23 s on one shared H100.", "rev-vdW-DF2 relaxation of a slab, 6 runs (54 to 59 atoms): 20 to 215 s each on 16 vCPUs (AMD EPYC, Intel Xeon).", "rev-vdW-DF2 single point on a slab, with a search for lower electronic states, 3 runs (54 to 59 atoms): 14 to 331 s each on 16 vCPUs (AMD EPYC, Intel Xeon).", "r²SCAN+rVV10 single point on a slab, with a search for lower electronic states, 2 runs (54 to 59 atoms): 105 to 281 s each on 16 vCPUs (Intel Xeon).", "optB88-vdW single point on a slab, with a search for lower electronic states, 2 runs (54 to 59 atoms): 19 to 26 s each on 16 vCPUs (AMD EPYC).", "RPBE single point on a slab, with a search for lower electronic states, 2 runs (54 to 59 atoms): 16 to 28 s each on 16 vCPUs (AMD EPYC, Intel Xeon).", "rev-vdW-DF2 force constants of an adsorbate by finite differences in the DFT code (59 atoms): 446 s on 16 vCPUs (Intel Xeon)."]}